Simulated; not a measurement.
{"step": "Al(N(CH3)2)F* → Al(N(CH3)2)* + F*", "face": "NiAl(110)", "about": "Part of a network of reactions for the thermal atomic layer deposition of NiAl on itself. The slab was cut from the crystal at rev-vdW-DF2's lattice (a = 2.881 Å), and is 6.2 Å thick, with its lowest 50% of atoms held and Al and Ni outermost. In rev-vdW-DF2 it had the lowest surface energy of 8 endings of 5 low-index faces that aren't polar, each in its smallest cell, at chemical potentials midway between those of the film's equilibria with its two neighbouring solids. In rev-vdW-DF2's tests of this slab with Cl, CO and an adatom, a finer k-mesh than the energies' moved an energy of adsorption by up to 0.02 eV (1.2%), a wider cell (where the site was the same) by 0.01 eV (1.1%), and more held layers by 0.04 eV (2.9%), where the percentages are of those energies' mean size.", "method": "Plane-wave PAW DFT in our DFT code. rev-vdW-DF2 made the structures and vibrations, from starts that learned potentials proposed, and r²SCAN+rVV10, optB88-vdW and RPBE are single points on those structures. optB88-vdW is close kin to rev-vdW-DF2, so their agreement shows little, and RPBE has no dispersion, so it binds large fragments too weakly. A star marks what is adsorbed. Each fragment is alone in its cell on a clean face, where a film that grows is crowded and rough. Energies are electronic, with no zero-point energy unless they say so. The slab is Al32Ni32, with its lowest 32 atoms held, in a cell of 0.94 nm² by 25 Å, with a dipole correction. Its k-mesh is 2×2 shifted for structures and 3×3 for energies, which are extrapolated from a Gaussian smearing of 0.2 eV. Each energy had a search for lower electronic states. rev-vdW-DF2's also tested for a magnet, and the other methods have spin only where it found one. Wavenumbers are with the slab held still, so by the reduced mass the stretch of a bond to one of its atoms is too low, by up to about half where that atom is much the lighter. Reactants and products are each at their lowest found, and apart, from runs that aren't among those timed here. Atoms count as bonded within 1.22 times the sum of their covalent radii plus 0.1 Å, and hollows of different stacking aren't told apart.", "search": "The learned potential PET-MAD began 18 scans and 40 guesses with the bonds half made, and refined the lowest, which it also tried at 24 other places. Another learned potential climbed from 32 copies of the lowest tops. DFT tried 3 of the lowest paths, and a lower one may exist. Moves between sites and conformers are taken to be faster than the step. One calculator jumped between all these structures, which is the likely cause of any warning on its trajectory's energy.", "known_errors": ["Against 15 barriers of small molecules on Ru, Rh, Ir and NiAl, derived from measurements (three are those of functionals that match molecular beams, one of them RPBE), the mean absolute error was 0.41 eV (46% of the mean size) in rev-vdW-DF2, 0.50 (55%) in r²SCAN+rVV10, 0.35 (39%) in optB88-vdW and 0.16 (18%) in RPBE. On average rev-vdW-DF2 put the 7 from the gas 0.56 eV (77%) too low, the 5 splittings on the surface 0.29 eV (31%) too low and the 3 recombinations 0.28 eV (22%) too high. In rev-vdW-DF2, 29 differences between them of over 0.2 eV (0.87 on average) were 58% off, and 86% had the right sign. So rev-vdW-DF2 missed our pass mark (0.2 eV and 25%, with differences under 50% off and 85% right in sign). RPBE met it. Trends between faces are barely tested. No measured case had a halogen, a precursor or a large ligand, or was on Mo or a silicide.", "In all 26 whole reactions that were checked against tabulated enthalpies (of metal halides, carbonyls and RuO₄), all four methods put the way from the gaseous precursor to the film too far uphill, by a mean 1.6 to 1.9 eV a molecule (47% to 57% of the mean size). Their spread doesn't show this error, and how it's shared among the steps is unknown.", "A random 162 steps were searched again on PET-MAD alone, about three times as hard and from another seed. In rev-vdW-DF2 its top was over 0.1 eV lower (about 14% of a typical barrier) in 24, and that much higher in 11. Only 10 of the lower ones were converged saddles that lead to the products, and those were at most 0.5 eV lower.", "As a test of the program alone, VASP made r²SCAN+rVV10 single points on the same structures for 1099 steps of smaller fragments without spin. Its barriers differed from our DFT code's by a mean 0.004 eV (0.6% of their mean size), and by at most 0.03."], "outcome": "The top is a saddle that was converged on DFT's forces, with a negative curvature along its mode. DFT relaxations from its two sides gave the structures before and after it. Those could stop at 0.05 eV/Å, so either may be a shelf and no true minimum.", "top_above_the_reactants_eV": {"rev-vdW-DF2": 1.07, "r²SCAN+rVV10": 1.19, "optB88-vdW": 1.05, "RPBE": 0.77, "range": "0.42 eV, 41% of their mean size (0.14 eV without RPBE)"}, "reaction_energy_eV": {"rev-vdW-DF2": 1.16, "r²SCAN+rVV10": 1.24, "optB88-vdW": 1.15, "RPBE": 0.81, "range": "0.43 eV, 39% of their mean size (0.09 eV without RPBE)", "signs": "agree"}, "rates": {"about": "By transition-state theory, at kT/h over the highest in free energy of the top and the two sides, with no tunnelling, diffusion or count of equivalent paths. Where two fragments meet, a constant is per site, and is to be multiplied by both coverages. The adsorbate's atoms vibrate harmonically on a rigid slab, with imaginary modes and those under 50 cm⁻¹ raised to that, which understates the entropy of what is loosely bound.", "°C": [200, 300, 400], "forward": {"rev-vdW-DF2_zero_point_change_to_the_top_eV": -0.04, "rev-vdW-DF2_prefactor_over_the_top_at_300_°C_per_s": "3.9e+13", "log10_rate_constant_per_s": {"rev-vdW-DF2": [2.3, 4.5, 5.9], "r²SCAN+rVV10": [1.3, 3.5, 5.0], "optB88-vdW": [2.4, 4.6, 6.0], "RPBE": [5.7, 7.1, 8.1], "range": [4.4, 3.6, 3.1], "range_without_RPBE": [1.1, 1.1, 1.0]}}, "backward": {"rev-vdW-DF2_zero_point_change_to_the_top_eV": 0.0, "rev-vdW-DF2_prefactor_over_the_top_at_300_°C_per_s": "1.6e+12", "log10_rate_constant_per_s": {"rev-vdW-DF2": [13.0, 13.0, 12.9], "r²SCAN+rVV10": [12.8, 12.7, 12.6], "optB88-vdW": [13.0, 13.1, 13.0], "RPBE": [12.6, 12.6, 12.5], "range": [0.4, 0.5, 0.5], "range_without_RPBE": [0.2, 0.4, 0.4]}}}, "in_rev-vdW-DF2": {"apart": {"Al(N(CH3)2)F*": "Al to 2 Al and 2 Ni; N to 1 Al", "Al(N(CH3)2)*": "Al to 2 Al and 2 Ni", "F*": "F to 1 Al"}, "along_the_path": {"before": {"eV_against_the_top_on_the_structures_mesh": -0.73, "parting_Al1–F11_Å": 1.81, "bonded": "Al to 2 Al and 2 Ni; F to 1 Al"}, "top": {"eV_against_the_top_on_the_structures_mesh": 0.0, "parting_Al1–F11_Å": 2.73, "bonded": "Al to 2 Al and 2 Ni; F to 1 Al"}, "after": {"eV_against_the_top_on_the_structures_mesh": -0.03, "parting_Al1–F11_Å": 3.48, "bonded": "Al to 2 Al and 2 Ni; F to 1 Al"}}, "at_the_top": {"bonds_to_the_slab_Å": {"Al1–Ni(s)": [2.3, 2.5], "Al1–Al(s)": [2.77, 2.9], "F11–Al(s)": [1.74]}, "own_bonds_Å": {"Al1–N6": 1.78, "C2–N6": 1.45, "N6–C7": 1.46}, "bader_charge_e": 0.01, "bader_charges_e": {"Al1": 1.62, "C2": 0.35, "N6": -1.42, "C7": 0.35, "F11": -0.91}, "work_function_eV": {"clean": 4.89, "with_it": 4.55}, "d_band_centre_of_the_bonded_atoms_when_clean_eV": -1.53, "largest_move_of_a_slab_atom_Å": 0.37, "wavenumbers_cm-1": "78i 32 48 60 98 116 135 170 191 230 236 286 378 486 654 975 1053 1072 1118 1152 1259 1397 1419 1421 1433 1445 1467 2875 2883 2911 2920 2977 3026", "structure_Å": "Al1 0.00 0.00 1.77; C2 -0.51 -0.69 4.52; H3 0.28 -0.93 5.24; H4 -0.83 -1.62 4.03; H5 -1.37 -0.28 5.09; N6 -0.04 0.27 3.53; C7 0.43 1.52 4.12; H8 1.26 1.33 4.83; H9 0.79 2.20 3.34; H10 -0.38 2.03 4.67; F11 0.15 -2.71 2.05; Al(s) -1.64 1.57 -0.04; Al(s) 1.85 -0.88 -0.10; Ni(s) 0.87 1.43 -0.09; Ni(s) -0.77 -0.80 -0.24; Al(s) 0.09 -3.15 0.37"}}, "notes": ["In rev-vdW-DF2, r²SCAN+rVV10, optB88-vdW, RPBE the top lies below the reactants or the products, so the barrier is only the rise to the higher of those."], "run_times": ["a search for a fragment's poses with the learned potential PET-MAD (75 atoms): 577 s on 16 vCPUs (AMD EPYC).", "a search for a step's saddles with the learned potential PET-MAD (75 atoms): 1,843 s on 16 vCPUs (AMD EPYC).", "rev-vdW-DF2 search for a saddle and its ends in our DFT code, with the learned potential PET-MAD choosing the steps, 2 runs (75 atoms): 561 to 771 s each on 16 vCPUs (AMD EPYC).", "rev-vdW-DF2 relaxation of a slab in our DFT code (64 atoms): 23 s on 16 vCPUs (AMD EPYC).", "rev-vdW-DF2 single point on a slab in our DFT code, with a search for lower electronic states, 3 runs (64 to 75 atoms): 12 to 270 s each on 16 vCPUs (AMD EPYC).", "r²SCAN+rVV10 single point on a slab in our DFT code, with a search for lower electronic states, 2 runs (64 to 75 atoms): 68 to 155 s each on 16 vCPUs (AMD EPYC).", "optB88-vdW single point on a slab in our DFT code, with a search for lower electronic states, 2 runs (64 to 75 atoms): 25 to 51 s each on 16 vCPUs (AMD EPYC).", "RPBE single point on a slab in our DFT code, with a search for lower electronic states, 2 runs (64 to 75 atoms): 17 to 48 s each on 16 vCPUs (AMD EPYC).", "searches for saddles and their ends with a learned potential, and not DFT (75 atoms): 10 s on one shared H100.", "rev-vdW-DF2 force constants of an adsorbate by finite differences in our DFT code, 2 runs (75 atoms): 452 to 565 s each on 16 vCPUs (AMD EPYC)."]}